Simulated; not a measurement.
{"formula": "Li4WO5", "space_group": "P-1", "property": "phonon spectrum", "method": {"name": "harmonic phonons by finite displacements in r²SCAN", "program": "The DFT code for the forces and phonopy 4.13 for the interpolation, with our own scripts for the force constants and sums", "known_error": "In our tests of r²SCAN on insulators without moments, the highest optical frequency at Γ, without any longitudinal shift, was typically 1.3% from the measured one (91 crystals) and the entropy at 298 K 1.2% (62), with nine in ten within about 6 and 4%, but one soft polar mode was 30% too low."}, "notes": ["The force constants are from frozen waves at 8 distinct wavevectors, on a superlattice that is at least 10 Å across.", "The LO–TO splitting is from Born charges and ε∞ found by perturbation theory with r²SCAN.", "The optical frequencies at Γ are without the shift of the longitudinal modes.", "The sums over the modes are given whether or not the crystal survives to each temperature, and leave out anharmonicity and thermal expansion.", "An instability between the calculated wavevectors could be missed, as could a weak one to a uniform strain.", "The Debye temperature is that of a Debye spectrum with the same mean frequency, and can lie far from the usual one, which rests on the sound waves.", "The dispersion's lines are in the reciprocal axes of the conventional cell, and run from Γ up to the wave that doubles the primitive cell. A point with * is interpolated, which is least sure for the lowest branches, and can make a real mode imaginary. At ζ = 0 the longitudinal modes have their shift for that direction.", "Wavevectors q are in the reciprocal axes of the conventional cell.", "The values leave out spin–orbit coupling.", "The remaining notes are on the crystal's structure and ground state.", "In a wide-gap oxide of Ti, V, Nb, Ta, Mo or W, the gap in r²SCAN is typically 0 to 15% below the measured edge of absorption, by our tests."], "caution": "The crystal's structure or ground state is in some doubt; see the notes after the results.", "values": {"has_imaginary_modes": false, "highest_frequency_cm-1": 859, "optical_frequencies_at_gamma_cm-1": [68, 133, 146, 172, 185, 192, 227, 237, 246, 250, 261, 269, 274, 276, 279, 280, 292, 295, 319, 320, 323, 332, 336, 344, 346, 354, 357, 369, 370, 381, 391, 400, 406, 409, 413, 414, 433, 453, 455, 462, 465, 474, 476, 489, 500, 504, 518, 570, 600, 606, 635, 695, 723, 728, 749, 820, 839], "highest_longitudinal_frequency_at_gamma_cm-1": 858, "frequencies_at_zone_boundary_cm-1": {"q = (0, 0, 1/2)": [43, 57, 80, 101, 110, 127, 169, 207, 209, 225, 241, 242, 253, 263, 267, 269, 278, 285, 289, 294, 305, 311, 318, 326, 334, 337, 342, 348, 353, 356, 377, 381, 393, 395, 407, 414, 415, 421, 431, 444, 452, 461, 463, 468, 483, 486, 498, 507, 519, 533, 575, 618, 619, 659, 726, 730, 742, 762, 837, 850], "q = (0, 1/2, 1/2)": [69, 69, 76, 129, 131, 136, 183, 189, 214, 214, 237, 240, 255, 262, 268, 272, 282, 285, 287, 295, 300, 304, 311, 319, 329, 334, 337, 340, 354, 365, 366, 377, 381, 387, 400, 402, 419, 429, 432, 442, 447, 449, 456, 465, 476, 489, 489, 512, 537, 556, 584, 608, 640, 648, 705, 705, 742, 818, 835, 841], "q = (0, 1/2, 0)": [70, 76, 104, 116, 122, 154, 169, 173, 213, 217, 235, 242, 252, 253, 257, 272, 274, 276, 290, 292, 293, 299, 325, 330, 331, 340, 346, 350, 354, 362, 370, 378, 378, 390, 403, 410, 420, 426, 433, 442, 443, 449, 451, 465, 480, 488, 502, 510, 538, 548, 560, 618, 626, 664, 691, 730, 748, 811, 823, 849], "q = (1/2, 1/2, 0)": [77, 85, 108, 131, 135, 155, 166, 199, 210, 215, 234, 236, 247, 249, 268, 270, 282, 285, 294, 302, 311, 311, 323, 326, 328, 330, 336, 349, 351, 358, 368, 375, 380, 390, 392, 393, 402, 408, 415, 418, 444, 447, 470, 483, 491, 494, 506, 517, 525, 526, 557, 598, 641, 649, 698, 737, 771, 790, 821, 845], "q = (1/2, 0, 1/2)": [79, 87, 103, 119, 136, 150, 174, 183, 194, 230, 233, 237, 246, 262, 266, 275, 276, 288, 293, 298, 307, 311, 318, 325, 325, 326, 333, 339, 354, 361, 370, 389, 390, 398, 400, 404, 415, 419, 431, 437, 441, 445, 457, 458, 477, 480, 486, 506, 537, 540, 573, 588, 658, 675, 718, 732, 774, 776, 821, 844], "q = (1/2, 0, 0)": [80, 81, 95, 130, 134, 150, 167, 186, 214, 220, 230, 235, 249, 263, 263, 272, 277, 293, 304, 306, 309, 310, 321, 327, 330, 332, 340, 343, 345, 359, 366, 386, 386, 395, 402, 402, 410, 414, 430, 431, 439, 453, 459, 464, 469, 486, 489, 505, 521, 546, 572, 586, 666, 684, 700, 742, 767, 789, 821, 843], "q = (1/2, 1/2, 1/2)": [83, 86, 122, 127, 133, 155, 170, 175, 216, 225, 225, 238, 243, 260, 265, 274, 276, 285, 292, 301, 302, 306, 308, 323, 324, 336, 340, 352, 353, 363, 369, 371, 377, 384, 392, 394, 405, 408, 420, 426, 443, 456, 471, 483, 484, 495, 507, 516, 518, 543, 555, 592, 642, 653, 687, 753, 766, 783, 826, 838]}, "dispersion_cm-1": {"(ζ, 0, 0)": {"ζ = 0": [0, 0, 0, 68, 133, 148, 180, 185, 192, 229, 246, 248, 251, 261, 271, 274, 277, 280, 285, 292, 295, 319, 323, 330, 332, 339, 344, 353, 357, 365, 369, 374, 391, 400, 401, 406, 410, 413, 424, 453, 455, 462, 465, 473, 476, 486, 500, 503, 518, 523, 570, 606, 623, 687, 723, 728, 736, 812, 827, 839], "ζ = 1/4*": [50, 63, 76, 98, 130, 147, 175, 190, 195, 228, 236, 243, 257, 258, 266, 273, 276, 280, 291, 302, 309, 314, 321, 329, 330, 337, 344, 350, 355, 360, 363, 381, 383, 389, 401, 406, 415, 417, 425, 442, 447, 450, 468, 474, 481, 487, 490, 496, 520, 538, 577, 587, 653, 680, 712, 740, 745, 806, 823, 843], "ζ = 1/2": [80, 81, 95, 130, 134, 150, 167, 186, 214, 220, 230, 235, 249, 263, 263, 272, 277, 293, 304, 306, 309, 310, 321, 327, 330, 332, 340, 343, 345, 359, 366, 386, 386, 395, 402, 402, 410, 414, 430, 431, 439, 453, 459, 464, 469, 486, 489, 505, 521, 546, 572, 586, 666, 684, 700, 742, 767, 789, 821, 843]}, "(0, ζ, 0)": {"ζ = 0": [0, 0, 0, 68, 133, 157, 172, 185, 192, 227, 239, 246, 250, 261, 272, 274, 278, 279, 292, 295, 298, 319, 323, 332, 336, 344, 346, 348, 357, 368, 369, 379, 391, 400, 406, 407, 411, 414, 432, 446, 453, 462, 465, 469, 476, 487, 500, 504, 518, 555, 570, 606, 635, 638, 711, 723, 728, 790, 839, 853], "ζ = 1/4*": [35, 66, 80, 87, 124, 156, 163, 183, 204, 228, 233, 241, 251, 258, 263, 269, 271, 280, 283, 294, 304, 318, 321, 328, 332, 340, 346, 350, 356, 366, 368, 382, 383, 390, 404, 408, 417, 422, 432, 444, 448, 454, 459, 477, 479, 483, 495, 512, 526, 551, 566, 607, 631, 652, 704, 726, 737, 799, 833, 854], "ζ = 1/2": [70, 76, 104, 116, 122, 154, 169, 173, 213, 217, 235, 242, 252, 253, 257, 272, 274, 276, 290, 292, 293, 299, 325, 330, 331, 340, 346, 350, 354, 362, 370, 378, 378, 390, 403, 410, 420, 426, 433, 442, 443, 449, 451, 465, 480, 488, 502, 510, 538, 548, 560, 618, 626, 664, 691, 730, 748, 811, 823, 849]}, "(0, 0, ζ)": {"ζ = 0": [0, 0, 0, 68, 133, 149, 180, 185, 192, 232, 245, 246, 260, 261, 269, 274, 277, 279, 292, 295, 307, 320, 323, 332, 335, 343, 344, 348, 357, 365, 369, 375, 391, 400, 406, 406, 413, 414, 433, 443, 453, 461, 465, 466, 476, 484, 500, 502, 518, 545, 570, 606, 617, 680, 723, 728, 739, 763, 839, 849], "ζ = 1/4*": [27, 47, 64, 72, 122, 135, 179, 191, 200, 236, 240, 245, 257, 264, 268, 269, 277, 282, 290, 298, 303, 315, 324, 325, 335, 340, 345, 349, 351, 360, 375, 378, 391, 398, 407, 410, 414, 418, 434, 442, 454, 460, 466, 467, 479, 485, 499, 504, 519, 539, 573, 611, 618, 670, 726, 729, 739, 763, 838, 850], "ζ = 1/2": [43, 57, 80, 101, 110, 127, 169, 207, 209, 225, 241, 242, 253, 263, 267, 269, 278, 285, 289, 294, 305, 311, 318, 326, 334, 337, 342, 348, 353, 356, 377, 381, 393, 395, 407, 414, 415, 421, 431, 444, 452, 461, 463, 468, 483, 486, 498, 507, 519, 533, 575, 618, 619, 659, 726, 730, 742, 762, 837, 850]}}, "density_of_states": {"bin_width_cm-1": 50, "percent_of_modes": [0, 4, 5, 4, 7, 13, 13, 12, 11, 9, 5, 3, 2, 3, 3, 2, 4, 0]}, "mean_frequency_cm-1": 390, "mean_frequency_by_element_cm-1": {"Li": 356, "W": 187, "O": 458}, "debye_temperature_of_the_mean_frequency_K": 749, "widest_gap_cm-1": 0, "zero_point_energy_meV_per_atom": 72.6, "vibrational_free_energy_meV_per_atom": {"50 K": 72, "100 K": 72, "200 K": 65, "298 K": 52, "600 K": -24, "1000 K": -180}, "vibrational_entropy_J_per_K_mol_atoms": {"50 K": 0.8, "100 K": 3.1, "200 K": 9.8, "298 K": 16.3, "600 K": 31.0, "1000 K": 43.1}, "isochoric_heat_capacity_J_per_K_mol_atoms": {"50 K": 1.6, "100 K": 5.8, "200 K": 14.0, "298 K": 18.4, "600 K": 22.9, "1000 K": 24.2}, "isochoric_specific_heat_at_298_K_J_per_g_K": 0.632, "mean_on_site_force_constant_N_per_m": {"Li": 58, "W": 722, "O": 234}, "rms_displacement_along_one_axis_at_298_K_Å": {"Li": 0.125, "W": 0.067, "O": 0.08}, "rms_displacement_along_one_axis_at_0_K_Å": {"Li": 0.089, "W": 0.029, "O": 0.054}, "rms_displacement_by_axis_at_298_K_Å": {"Li": {"a": 0.119, "b": 0.13, "c": 0.123}, "W": {"a": 0.066, "b": 0.077, "c": 0.061}, "O": {"a": 0.078, "b": 0.084, "c": 0.079}}}, "structure": {"cell": {"a": 5.059, "b": 5.094, "c": 7.703, "alpha": 108.5, "beta": 101.8, "gamma": 101.29}, "sites": [["Li", "1a", 0, 0, 0], ["Li", "1f", 0.5, 0, 0.5], ["Li", "2i", 0.0703, 0.1929, 0.6977], ["Li", "2i", 0.1945, 0.3846, 0.3893], ["Li", "2i", 0.2788, 0.5965, 0.0982], ["W", "2i", 0.3917, 0.7795, 0.7821], ["O", "2i", 0.0737, 0.6094, 0.8451], ["O", "2i", 0.1663, 0.8118, 0.5722], ["O", "2i", 0.2779, 0.0107, 0.249], ["O", "2i", 0.3684, 0.1752, 0.9583], ["O", "2i", 0.4494, 0.4313, 0.664]], "relaxed_in": "r²SCAN", "starting_structure": "a calculated one from the Open Quantum Materials Database"}, "ground_state": {"method": "r²SCAN", "program": "dft", "energy_above_hull_meV_per_atom": 0, "magnetic_order": "none"}, "notes_on_the_results": {"notes": ["The zone's boundary is listed only where a wave doubles the cell. The softest mode there has 74% of its kinetic energy on W, 16% on O and 10% on Li. Li moves furthest.", "The spectrum has no gap wider than 6 cm⁻¹.", "The remaining notes are on the crystal's structure and ground state.", "Learned potentials relaxed some other structures of this formula and put them higher, and DFT didn't calculate them, so one may still be lower."]}, "run_times": {"this_property": ["r²SCAN single point, 286 runs: from 6 s (20 atoms, 96 k-points) to 22 s (40 atoms, 48 k-points) on 16 vCPUs, summing to 66 min.", "r²SCAN DFPT permittivity and Born charges with their ground state (20 atoms, 72 k-points, further k-points of its own for the field's response): 15 s on 16 vCPUs (AMD EPYC).", "phonopy, phonon spectrum and thermal properties from given force constants (20 atoms): 36 s on 4 vCPUs (Intel Xeon).", "phonopy, phonon density of states from given force constants (20 atoms): 15 s on 4 vCPUs (Intel Xeon).", "phonopy, phonon dispersion from given force constants (20 atoms): 1 s on 4 vCPUs (Intel Xeon).", "Together these used 18 vCPU-hours."]}}